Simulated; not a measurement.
{"formula": "CsHgCo2Br8", "space_group": "R-3", "property": "orbital make-up of the electronic states", "method": {"name": "r²SCAN+U+rVV10 (U = 2.3 eV on Co), with Löwdin's projections of the states", "program": "our DFT code", "known_error": "In our tests on eleven compounds of Cr to Ni, VASP's U, which acts on other orbitals than our DFT code's, gave the d states 1 to 9 points more of the valence edge, in one made the lowest empty state another band's, and moved the d states' centre up by up to 0.4 eV and the anion's p down by up to 0.6 in the five where those were compared, while another choice of orbitals often changes a share by 10 to 60% of itself."}, "notes": ["Our DFT code projects the states on free atoms' orbitals, made orthogonal by Löwdin's method, and our own script averages over energy, so counts and shares are approximate.", "A shell's centre is the mean energy of the middle 80% of its filled states, over all its element's atoms, and its marks are the means around their 10% and 90% points. Its count includes its share of the bonds, so a formally empty shell has one too.", "Energies are from the Fermi level, and states are counted down to −12 eV, or −17 for Cs 5p, Hg 5d and Br 4p. A shell may have gaps between its marks, so its centre is a mean and needn't be a level. Weight in a distant band can pull a mark far out, and the centre too.", "The U lowers the filled states of the shell that it acts on and raises the empty ones, so these figures depend on its size.", "Densities of states are of both spins, and are converged to about 5%, except beside narrow peaks and in dips. Those at the Fermi level are averaged over about 0.1 eV, so beside a steep edge they take in its tail.", "The empty d shell of Cs isn't projected on, though those of Ca, Sr and Ba are. So the other atoms' figures take in part of that weight, and can read up to about a fifth higher than they would beside one of those three.", "The rest of the states lies in shells that aren't named, such as most elements' outer s, or in no orbital, as between the atoms. Most metals' empty p shells aren't projected on, so their neighbours' counts and shares take in part of that weight.", "These states are calculated without spin–orbit coupling, which would split Br 4p, Cs 5p and Hg 5d.", "The remaining notes are on the crystal's structure and ground state.", "r²SCAN+U+rVV10 can choose the wrong magnetic order, or give one to a crystal that really has none."], "caution": "The crystal's structure or ground state is in some doubt; see the notes after the results.", "structure": {"cell": {"a": 6.658, "c": 28.684}, "sites": [["Cs", "3a", 0, 0, 0], ["Hg", "3b", 0, 0, 0.5], ["Co", "6c", 0, 0, 0.2485], ["Br", "6c", 0, 0, 0.3311], ["Br", "18f", -0.0179, 0.3315, 0.4434]], "relaxed_in": "r²SCAN+U+rVV10 (U = 2.3 eV on Co)", "starting_structure": "a calculated one from the Alexandria database"}, "values": {"filled_shells": {"Cs 5p": {"electrons_per_atom": 6.0, "centre_eV": -6.65, "lower_mark_eV": -6.7, "upper_mark_eV": -6.5}, "Hg 5d": {"electrons_per_atom": 10.0, "centre_eV": -5.77, "lower_mark_eV": -6.1, "upper_mark_eV": -4.6}, "Co 3d": {"electrons_per_atom": 7.2, "centre_eV": -3.37, "lower_mark_eV": -4.9, "upper_mark_eV": -0.8}, "Br 4p": {"electrons_per_atom": 5.5, "centre_eV": -1.56, "lower_mark_eV": -3.7, "upper_mark_eV": -0.3}}, "states_at_the_fermi_level_per_eV_per_atom": 0.89, "mean_states_per_eV_per_atom_in_ranges_from_the_fermi_level": {"−1.5 to 0 eV": 1.45, "−0.3 to 0 eV": 1.48, "0 to 0.3 eV": 0.28, "0 to 1.5 eV": 0.055}, "shares_at_the_fermi_level_percent": {"Br 4p": 81, "Co 3d": 15, "Hg 5d": 2, "the rest": 1}, "states_at_the_fermi_level_per_eV_per_atom_of_its_element": {"Hg 5d": 0.24, "Co 3d": 0.82, "Br 4p": 1.09}}, "ground_state": {"method": "r²SCAN+U+rVV10", "program": "our DFT code", "energy_above_hull_meV_per_atom": 95, "magnetic_order": "antiferromagnetic"}, "notes_on_the_results": {"notes": ["Within 1.5 eV of the Fermi level the density of states, per eV and atom and averaged over about 0.1 eV, is highest (1.64) at −0.25 eV. It stays above half of that from −2.78 to +0.03 eV, which reaches beyond those 1.5 eV. Within 1.5 eV of the Fermi level it is lowest (0.000) at +1.25 eV.", "The remaining notes are on the crystal's structure and ground state.", "The electrons with a U may settle in several states, and this is the lowest that a search found in this cell.", "The ground state's Fermi level lies about 0.1 eV below a gap of about 2.2 eV, with 2 holes between them for every 24 atoms.", "The crystal comes out as a metal with its U, which suits insulators: a U favours moments, and an order of charges or orbitals that would open a gap can be missed."]}, "run_times": {"this_property": ["Our DFT code, r²SCAN+U+rVV10 single point with density of states (24 atoms, 96 k-points, 462-point k-mesh for the density of states, spin-polarised): 2.9 min on 16 vCPUs (AMD EPYC)."]}}